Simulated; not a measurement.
{"formula": "Cs6OTe2", "space_group": "Fm-3m", "property": "electric field gradients and quadrupole couplings", "method": {"name": "r²SCAN+rVV10", "program": "dft", "known_error": "In our tests on 74 crystals, 83 quadrupole couplings of various elements lay typically 10% from the measured ones, and within 25% four times in five, though small ones can be far off."}, "notes": ["The gradients are for atoms at rest. Vzz is the tensor's principal value of largest size. A coupling is the size of eQVzz/h, for the isotope's tabulated quadrupole moment Q (Stone, IAEA, INDC(NDS)-0833, 2021).", "Spin–orbit coupling is left out, which can move the gradients at and beside Te. In our tests it moved some heavy elements' by next to nothing, and Bi's in Bi₂Se₃ by over half.", "The remaining notes are on the crystal's structure and ground state.", "The gap in r²SCAN+rVV10 is typically 20 to 30% too narrow, by our tests.", "With spin–orbit coupling a gap in r²SCAN+rVV10 is usually too narrow, so it needn't be nearer the real one than the gap without."], "structure": {"cell": {"a": 11.398}, "sites": [["Cs", "24e", 0.2432, 0, 0], ["O", "4a", 0, 0, 0], ["Te", "8c", 0.25, 0.25, 0.25]], "relaxed_in": "r²SCAN+rVV10", "starting_structure": "a guess, made by putting other elements into another crystal's structure, and relaxing or resizing it with learned potentials"}, "values": {"sites": {"Cs": {"Vzz_1e21_V_per_m2": 3.35, "asymmetry": 0.0, "Vzz_axis": "along ⟨100⟩ (towards a neighbouring O)", "isotope": "133Cs", "quadrupole_coupling_size_MHz": 0.278, "highest_NQR_line_MHz": 0.06}, "O": {"Vzz_1e21_V_per_m2": 0.0}, "Te": {"Vzz_1e21_V_per_m2": 0.0}}}, "ground_state": {"method": "r²SCAN+rVV10", "program": "dft", "energy_above_hull_meV_per_atom": 0, "magnetic_order": "none"}, "notes_on_the_results": {"notes": ["Among the atoms of Cs, Vzz lies along 3 different directions."]}, "run_times": {"this_property": ["r²SCAN+rVV10 single point with electric field gradients (9 atoms, 5×5×5 k-mesh): 24 s on 4 vCPUs (Intel Xeon)."]}}